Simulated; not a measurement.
{"material": "amorphous SiO₂/largely crystalline HfO₂ with an oxide layer of 50% Al and 50% Ga", "family": "dipole layers between amorphous silica and largely crystalline hafnia", "design": {"dopant": "Ga", "codopant": "Al", "share": 50}, "added_cations_1e14_per_cm2": {"Al": 3.63, "Ga": 3.63}, "method": "Learned potentials made this structure. NEP89 quenched the two films, and PET-MAD relaxed them, and then, with every mass set to 25 u, melted the middle of the stack at 5000 K, held it at 3200 K for 4.5 ps, cooled it to 1400 K in 9 ps and then to 100 K, and relaxed it. r²SCAN at 500 eV (PAW, Γ point, dipole correction) then relaxed it for up to 12 steps, towards 0.12 eV/Å. Atoms tagged 0 stayed where the potentials put them, and those tagged 2 moved as one body. The undoped stacks' and crystalline oxides' values were calculated beforehand in the DFT code, with the same PAW files. A threshold shift is the vacuum step of a blank, which is the same stack with a layer of HfO₂, less this stack's.", "check_against_measurements": "This method missed its check: for six elements, differences between mean shifts were 0.32 V off, where 0.25 was allowed and predicting no change gives 0.44. That supports a large change's direction, and not its size. The other quantities are unchecked. Measured with Al alone, in other stacks: +40 mV for each 10¹⁴/cm² (Suarez-Segovia et al., IEEE Electron Device Letters), and +0.12 V for 0.56 nm of its oxide (Zheng et al., IEEE Transactions on Electron Devices, 2022). No measured shift was compared for Ga.", "limits": "There is no silicon channel, gate metal or fixed charge, and the layer was put at the interface by hand. The potentials have no explicit long-range electrostatics. PET-MAD's energies favour large dipoles more than r²SCAN's do, so it probably exaggerates differences between layers. The slab's free faces can set its gap. The melt's height is fixed by an assumed volume for each oxide, which the added thickness mostly repeats.", "note": "This is one small glass. Its step scatters from glass to glass by 0.6 to 1.2 V, depending on the layer, so only the mean of many is a prediction. A state's shares are as the DFT code divides it among the atoms, and another division would give other shares.", "zero_of_the_shifts": "The blank only adds HfO₂ to HfO₂, which should shift nothing, yet its vacuum step lies 0.26 ± 0.05 V from that of the stack with no layer, for an unknown cause. So the zero of these shifts is unsure by about that much, and those from the blank were mostly more negative than the measured ones.", "threshold_shift_of_all_cells_V": {"mean": 0.173, "standard_error": 0.076, "cells": 128, "mean_from_the_stack_with_no_layer": 0.437}, "r2SCAN": {"vacuum_step_hafnia_less_silica_eV": -1.498, "slab_gap_eV": 3.603, "highest_filled_state_shares": {"Si": 0.01, "O": 0.95, "Hf": 0.03, "Al": 0.01, "Ga": 0.0}, "lowest_empty_state_shares": {"Si": 0.01, "O": 0.41, "Hf": 0.54, "Al": 0.02, "Ga": 0.02}, "threshold_shift_V": 0.25, "largest_force_left_eV_per_angstrom": 0.116, "dopants": {"Al": {"effective_coordination_number": 3.84, "oxygen_bond_angstrom": 1.757, "share_of_its_oxygens_on_Si": 0.36, "share_of_its_oxygens_on_Hf": 0.57}, "Ga": {"effective_coordination_number": 4.21, "oxygen_bond_angstrom": 1.898, "share_of_its_oxygens_on_Si": 0.2, "share_of_its_oxygens_on_Hf": 0.67}}, "Si_O_Si_bridges": 42, "oxygens_on_one_Si": 12, "O_O_bonds": 0}, "structure_from_the_learned_potentials": {"cell_angstrom": [10.5, 10.5, 29.0], "elements": "Si O O O O O O Si O Si O O Si O Si Si O O O O O O O Si O Si Si Si O Si O O Si O Si O O O Si Si O O O O O O Si Si O O O O O O Si Si O O O O O Si Si O O O O Si O Si O Si Hf O O Hf O O Hf Hf Hf O O Hf O O Hf O O O O O O Hf Hf O O Hf O O O O O O O O Hf O O Hf O O Hf Hf O O Hf O O O O O O Hf O Hf O O O Hf O O O Hf Hf Hf Hf O O O O O Hf Hf Al Al O Ga Ga O O O O O O O O Al Ga O O O Ga Al", "tags": "11101010101011101001100101010110001111101001011000011100110100110100000121111222111222112121221211121112111222122122121122212111121221212121222211111111111111111111", "positions_angstrom": [[8.277, 3.858, 12.126], [0.759, 0.392, 10.896], [0.102, 6.224, 14.098], [4.388, 4.452, 6.373], [2.532, 9.685, 12.366], [7.135, 4.186, 6.306], [1.398, 2.459, 12.399], [8.097, 5.47, 6.681], [5.53, 2.138, 12.51], [2.338, 1.19, 6.117], [6.371, 1.422, 10.09], [5.652, 2.505, 7.75], [5.373, 7.313, 9.948], [6.78, 6.527, 10.207], [9.497, 7.856, 11.238], [0.326, 8.301, 8.742], [8.077, 2.276, 11.941], [5.387, 7.601, 8.351], [7.51, 8.94, 7.284], [8.081, 8.212, 11.81], [3.656, 6.983, 13.277], [2.685, 3.723, 8.085], [7.8, 0.941, 7.875], [0.268, 5.546, 12.592], [9.202, 10.196, 5.729], [6.7, 1.45, 11.678], [0.176, 9.542, 6.06], [3.449, 5.907, 12.062], [9.549, 5.746, 5.98], [1.462, 1.848, 10.945], [6.923, 10.458, 12.192], [5.148, 8.707, 6.089], [6.307, 1.23, 8.522], [0.181, 9.492, 7.674], [1.36, 9.444, 11.27], [7.197, 4.408, 13.301], [9.498, 8.18, 9.656], [4.074, 6.558, 10.659], [7.336, 5.235, 9.421], [5.132, 10.328, 6.345], [9.822, 4.143, 12.659], [1.743, 5.409, 6.145], [5.978, 4.854, 8.587], [1.821, 5.554, 12.08], [0.517, 6.892, 7.952], [2.988, 1.773, 10.19], [4.896, 7.559, 14.127], [0.481, 6.482, 6.378], [0.49, 7.967, 5.592], [2.345, 2.781, 5.66], [3.814, 0.568, 5.8], [5.633, 8.725, 10.708], [1.543, 8.638, 9.83], [9.852, 6.301, 11.495], [2.765, 4.144, 6.515], [6.256, 7.944, 7.02], [7.924, 4.367, 10.638], [5.72, 6.491, 15.042], [8.501, 5.274, 8.257], [3.149, 3.143, 16.583], [6.557, 0.323, 5.682], [7.849, 10.387, 6.613], [6.66, 8.913, 11.948], [0.177, 8.63, 12.04], [1.267, 0.123, 5.488], [0.874, 2.693, 9.669], [5.297, 0.058, 7.971], [2.272, 2.344, 8.83], [1.971, 1.234, 7.701], [5.749, 4.013, 7.196], [7.004, 6.656, 6.401], [8.721, 0.038, 14.916], [10.01, 2.181, 23.077], [4.738, 0.451, 19.585], [4.766, 3.767, 18.936], [8.321, 7.514, 17.87], [9.566, 8.795, 18.608], [3.612, 3.929, 23.504], [2.17, 7.428, 21.982], [4.761, 5.678, 23.07], [0.645, 5.549, 19.325], [9.49, 7.003, 16.213], [2.014, 8.896, 17.825], [10.008, 5.68, 23.086], [6.01, 5.679, 21.485], [6.052, 0.428, 23.451], [0.858, 2.094, 19.4], [2.067, 3.966, 19.651], [8.861, 7.431, 23.512], [9.328, 0.211, 16.421], [8.864, 0.437, 23.512], [2.016, 0.467, 19.888], [8.862, 3.928, 23.507], [4.759, 9.175, 23.076], [0.9, 9.317, 19.345], [0.76, 9.173, 21.5], [9.289, 6.0, 18.77], [8.421, 4.083, 18.354], [7.091, 7.369, 19.626], [0.803, 3.931, 23.45], [7.143, 9.311, 17.667], [4.3, 4.629, 12.49], [7.094, 4.14, 19.839], [3.288, 9.177, 21.688], [10.003, 3.713, 19.482], [10.056, 0.57, 19.464], [2.586, 10.0, 14.342], [8.539, 2.181, 21.688], [0.804, 0.43, 23.45], [7.425, 7.43, 21.978], [0.798, 2.135, 17.502], [3.612, 7.428, 23.503], [10.011, 9.179, 23.087], [5.6, 5.774, 19.333], [8.538, 9.182, 21.701], [3.284, 5.678, 21.687], [8.576, 0.294, 18.202], [0.767, 2.179, 21.495], [1.133, 5.232, 17.378], [7.228, 0.316, 19.849], [0.758, 5.683, 21.498], [3.291, 2.177, 21.694], [6.053, 3.935, 23.45], [5.858, 2.007, 19.275], [3.613, 0.426, 23.506], [5.731, 9.24, 19.393], [4.136, 0.805, 15.196], [1.619, 7.324, 19.81], [3.886, 5.969, 17.971], [7.426, 0.431, 21.984], [8.699, 4.397, 16.226], [8.537, 5.681, 21.697], [6.052, 7.425, 23.446], [6.873, 4.992, 15.525], [7.423, 3.931, 21.978], [5.511, 10.098, 16.172], [4.759, 2.178, 23.083], [5.479, 1.429, 17.237], [6.013, 2.185, 21.5], [6.83, 5.609, 17.535], [0.802, 7.43, 23.46], [6.013, 9.174, 21.493], [2.174, 3.928, 21.978], [2.176, 0.427, 21.979], [10.294, 7.93, 14.85], [4.583, 2.297, 16.005], [5.517, 3.543, 15.094], [3.138, 4.289, 18.07], [10.433, 5.201, 15.872], [6.033, 8.188, 13.217], [9.104, 9.071, 14.377], [4.542, 7.539, 19.775], [4.733, 8.872, 17.611], [4.293, 8.817, 14.967], [7.763, 2.201, 18.16], [1.557, 1.199, 14.834], [9.261, 1.28, 14.031], [1.567, 2.488, 16.042], [3.342, 7.749, 18.26], [0.657, 3.636, 15.051], [1.34, 8.702, 14.95], [7.083, 0.057, 15.116], [0.246, 2.238, 13.781], [5.487, 3.668, 13.227]]}, "structure_after_r2SCAN": {"cell_angstrom": [10.5, 10.5, 29.0], "elements": "Si O O O O O O Si O Si O O Si O Si Si O O O O O O O Si O Si Si Si O Si O O Si O Si O O O Si Si O O O O O O Si Si O O O O O O Si Si O O O O O Si Si O O O O Si O Si O Si Hf O O Hf O O Hf Hf Hf O O Hf O O Hf O O O O O O Hf Hf O O Hf O O O O O O O O Hf O O Hf O O Hf Hf O O Hf O O O O O O Hf O Hf O O O Hf O O O Hf Hf Hf Hf O O O O O Hf Hf Al Al O Ga Ga O O O O O O O O Al Ga O O O Ga Al", "tags": "11101010101011101001100101010110001111101001011000011100110100110100000121111222111222112121221211121112111222122122121122212111121221212121222211111111111111111111", "positions_angstrom": [[8.34, 3.776, 12.054], [0.832, 0.35, 10.934], [0.213, 6.072, 14.017], [4.388, 4.452, 6.373], [2.634, 9.559, 12.302], [7.135, 4.186, 6.306], [1.483, 2.439, 12.386], [8.097, 5.47, 6.681], [5.609, 2.05, 12.534], [2.338, 1.19, 6.117], [6.367, 1.387, 10.092], [5.652, 2.505, 7.75], [5.398, 7.292, 9.936], [6.801, 6.501, 10.206], [9.542, 7.811, 11.226], [0.326, 8.301, 8.742], [8.14, 2.196, 11.88], [5.387, 7.601, 8.351], [7.51, 8.94, 7.284], [8.125, 8.137, 11.8], [3.704, 6.832, 13.264], [2.685, 3.723, 8.085], [7.8, 0.941, 7.875], [0.337, 5.441, 12.493], [9.202, 10.196, 5.729], [6.753, 1.372, 11.662], [0.176, 9.542, 6.06], [3.505, 5.811, 12.002], [9.549, 5.746, 5.98], [1.524, 1.809, 10.941], [6.987, 10.385, 12.177], [5.148, 8.707, 6.089], [6.307, 1.23, 8.522], [0.181, 9.492, 7.674], [1.421, 9.384, 11.243], [7.282, 4.332, 13.242], [9.508, 8.182, 9.656], [4.11, 6.524, 10.632], [7.343, 5.211, 9.412], [5.132, 10.328, 6.345], [9.883, 4.057, 12.545], [1.743, 5.409, 6.145], [5.978, 4.854, 8.587], [1.887, 5.452, 11.976], [0.517, 6.892, 7.952], [3.026, 1.765, 10.164], [4.965, 7.407, 14.082], [0.481, 6.482, 6.378], [0.49, 7.967, 5.592], [2.345, 2.781, 5.66], [3.814, 0.568, 5.8], [5.672, 8.702, 10.688], [1.57, 8.612, 9.791], [9.92, 6.256, 11.44], [2.765, 4.144, 6.515], [6.256, 7.944, 7.02], [7.926, 4.302, 10.596], [5.813, 6.338, 14.971], [8.501, 5.274, 8.257], [3.279, 2.99, 16.435], [6.557, 0.323, 5.682], [7.849, 10.387, 6.613], [6.708, 8.845, 11.924], [0.233, 8.578, 12.012], [1.267, 0.123, 5.488], [0.884, 2.655, 9.688], [5.297, 0.058, 7.971], [2.272, 2.344, 8.83], [1.971, 1.234, 7.701], [5.749, 4.013, 7.196], [7.004, 6.656, 6.401], [8.813, -0.155, 14.823], [10.129, 1.935, 22.962], [4.875, 0.245, 19.477], [4.874, 3.555, 18.832], [8.428, 7.3, 17.798], [9.671, 8.586, 18.505], [3.731, 3.684, 23.389], [2.288, 7.183, 21.867], [4.879, 5.432, 22.955], [0.758, 5.321, 19.22], [9.591, 6.791, 16.139], [2.101, 8.622, 17.711], [10.127, 5.434, 22.971], [6.129, 5.433, 21.37], [6.171, 0.182, 23.336], [1.009, 1.861, 19.283], [2.194, 3.741, 19.543], [8.979, 7.186, 23.398], [9.447, 0.062, 16.309], [8.982, 0.191, 23.397], [2.142, 0.216, 19.771], [8.98, 3.683, 23.392], [4.878, 8.93, 22.961], [1.014, 9.087, 19.234], [0.878, 8.928, 21.386], [9.409, 5.781, 18.686], [8.546, 3.857, 18.247], [7.215, 7.139, 19.532], [0.922, 3.686, 23.335], [7.249, 9.089, 17.551], [4.387, 4.538, 12.39], [7.21, 3.891, 19.727], [3.406, 8.931, 21.573], [10.133, 3.468, 19.341], [10.189, 0.358, 19.322], [2.688, 9.831, 14.275], [8.658, 1.936, 21.573], [0.922, 0.184, 23.335], [7.544, 7.185, 21.864], [1.006, 1.895, 17.391], [3.73, 7.182, 23.388], [10.13, 8.934, 22.972], [5.71, 5.543, 19.235], [8.657, 8.937, 21.586], [3.403, 5.433, 21.572], [8.693, 0.074, 18.091], [0.885, 1.934, 21.38], [1.255, 5.02, 17.277], [7.353, 0.087, 19.738], [0.877, 5.437, 21.384], [3.409, 1.932, 21.579], [6.172, 3.689, 23.336], [5.99, 1.805, 19.163], [3.731, 0.181, 23.392], [5.848, 9.024, 19.295], [4.247, 0.645, 15.096], [1.744, 7.086, 19.708], [4.013, 5.754, 17.857], [7.545, 0.186, 21.869], [8.814, 4.204, 16.127], [8.656, 5.436, 21.582], [6.17, 7.179, 23.331], [7.002, 4.855, 15.436], [7.542, 3.686, 21.864], [5.611, 9.933, 16.101], [4.878, 1.933, 22.968], [5.581, 1.268, 17.133], [6.132, 1.939, 21.385], [6.937, 5.384, 17.448], [0.921, 7.185, 23.345], [6.132, 8.929, 21.378], [2.293, 3.682, 21.863], [2.294, 0.182, 21.865], [10.386, 7.748, 14.795], [4.711, 2.136, 15.886], [5.631, 3.427, 15.034], [3.247, 4.088, 17.949], [10.546, 5.017, 15.778], [6.066, 8.072, 13.157], [9.155, 8.85, 14.332], [4.664, 7.31, 19.671], [4.827, 8.695, 17.528], [4.366, 8.649, 14.939], [7.882, 1.982, 18.047], [1.66, 1.022, 14.73], [9.356, 1.051, 13.887], [1.703, 2.323, 15.921], [3.468, 7.526, 18.151], [0.726, 3.443, 14.972], [1.41, 8.558, 14.852], [7.181, -0.112, 15.039], [0.327, 2.046, 13.719], [5.563, 3.608, 13.177]]}, "run_times": ["melt and quench of 2 cells with the learned potential PET-MAD, 64 runs (164 atoms): 2,013 to 5,082 s each on 4 vCPUs (AMD EPYC, Intel Xeon).", "r²SCAN relaxation, 128 runs (164 atoms): 107 to 628 s each on 16 vCPUs (AMD EPYC, Intel Xeon).", "HSE06 single point, 4 runs (164 atoms): 346 to 918 s each on 16 vCPUs (AMD EPYC, Intel Xeon)."]}